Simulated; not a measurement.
{"formula": "La4NiSn8", "space_group": "Pmm2", "property": "surface energy and work function", "of": {"face": "(0 1 0)", "terminations": ["La2Sn4, with La2NiSn4 at 2.28 Å beneath it as cut", "La2NiSn4, with La2Sn4 at 2.28 Å beneath it as cut"]}, "method": {"name": "r²SCAN on a slab", "program": "dft", "known_error": "In our r²SCAN tests, work functions were 0.2 eV too low on average and up to 0.7 (37 faces of 16 crystals), and five elements' mean surface energies within 21% of measurement; compounds' are untested."}, "notes": ["The slab has no spin, so any moment that Ni would take up at the face is left out.", "The surface stress is rough: in our test on one face of a metal, it went from 0.8 to 1.9 N/m with the mesh and the thickness.", "The cut breaks 19.9 La–Sn (3.31 to 3.68 Å), 5.0 Sn–Sn (3.20 Å), 2.5 La–Ni (3.53 Å) and 1.2 Ni–Sn (2.59 Å) bonds per nm², for the two new faces together.", "The slab's two sides differ, so its energy and stress are their means, and any pair of numbers is in the order of the terminations.", "The slab is bare and stoichiometric. A learned potential (PET-OMat) chose its cut and starting positions, from which r²SCAN relaxed it, with its middle held. A reconstruction may have been missed, and no other thickness was tried.", "The values leave out spin–orbit coupling."], "values": {"mean_surface_energy_J_per_m2": 1.05, "work_function_eV": [3.65, 3.6], "mean_tensile_surface_stress_averaged_over_directions_N_per_m": 0.6, "outer_atoms_move_out_from_slab_middle_A": [{"La": {"least": -0.1, "greatest": 0.01}, "Sn": {"least": -0.28, "greatest": 0.1}}, {"La": -0.04, "Ni": -0.27, "Sn": {"least": -0.34, "greatest": 0.3}}]}, "structure": {"cell": {"a": 4.478, "b": 4.564, "c": 17.914}, "sites": [["La", "1a", 0, 0, 0], ["La", "1b", 0, 0.5, 0.5016], ["La", "1c", 0.5, 0, 0.2097], ["La", "1d", 0.5, 0.5, 0.7117], ["Ni", "1a", 0, 0, 0.7947], ["Sn", "1a", 0, 0, 0.3578], ["Sn", "1a", 0, 0, 0.6541], ["Sn", "1b", 0, 0.5, 0.1597], ["Sn", "1b", 0, 0.5, 0.8626], ["Sn", "1c", 0.5, 0, 0.5502], ["Sn", "1c", 0.5, 0, 0.8619], ["Sn", "1d", 0.5, 0.5, 0.0541], ["Sn", "1d", 0.5, 0.5, 0.3536]], "relaxed_in": "r²SCAN", "starting_structure": "a calculated one from the Alexandria database", "slab": {"atoms": 39, "thickness_A": 13.7, "surface_cell": {"a": 4.48, "b": 17.91, "gamma": 90.0}}}, "ground_state": {"method": "r²SCAN", "program": "dft", "energy_above_hull_meV_per_atom": 13, "magnetic_order": "none"}, "notes_on_the_results": {"notes": ["Another cut of this face gives 0.93 J/m², as the mean of its two sides."]}, "run_times": {"this_property": ["The learned potential PET-OMat, first guess at the structure, which DFT may not use (13 atoms): 8 s on 4 vCPUs (Intel Xeon).", "The learned potential PET-OMat, screening and relaxations of candidate slabs, 4 runs (at most 112 atoms): from 44 s (1 face) to 7.5 min (14 faces) on 16 vCPUs (AMD EPYC), summing to 10 min.", "r²SCAN relaxation in a fixed cell, 6 runs (cell with vacuum): from 33 s (13 atoms, 72 k-points, 6 steps) to 9.6 min (39 atoms, 24 k-points, 8 steps) on 16 vCPUs, summing to 25 min.", "r²SCAN single point, 9 runs: from 27 s (13 atoms, 156 k-points, cell with vacuum) to 5.0 min (39 atoms, 52 k-points, cell with vacuum) on 16 vCPUs, summing to 13 min.", "Together these used 13 vCPU-hours.", "These runs were for 6 cuts of its faces together."]}}